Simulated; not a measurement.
{"formula": "NpO(SO4)", "space_group": "C2/c", "property": "relaxed structure and formation energy", "method": {"name": "r²SCAN", "program": "dft", "known_error": "On compounds of Pa to Cm in our tests, with or without rVV10, it missed over 50 measured formation enthalpies by 0.07 to 0.08 eV per atom and 147 volumes by 2.2% on average."}, "notes": ["The values with spin–orbit coupling rest on a further run, with no atom moved and the spins started along c. All the others leave it out. With Pa to Cm we haven't tested the coupling's effect on the formation energy against measurement, and it can differ much between functionals and between programs.", "The hull is built from a list of measured and predicted phases of these elements, in the same method. Most of those were relaxed by a learned potential and then loosely by DFT, which in a few left the potential's cell as it was.", "In our tests the cohesive energies of Th to Cm missed by up to 1 eV per atom.", "A label such as O1 counts that element's sites, in the structure's order.", "A partly filled 5f shell has several states in r²SCAN, and a calculation can end in one that is up to 0.1 eV per atom above the lowest, with another gap and another ranking of the magnetic orders.", "The moments on neptunium are the spins alone, without the orbital moment, which opposes the spin and is usually as large or larger. The real moments on neptunium, and their order, may be quite different, or they may vanish.", "Neptunium has no stable isotope, so this crystal is radioactive.", "With spin–orbit coupling a gap in r²SCAN is usually too narrow, so it needn't be nearer the real one than the gap without.", "r²SCAN can choose the wrong magnetic order, or give one to a crystal that really has none."], "caution": "Some of these results are doubtful; see the notes after them.", "values": {"formation_energy_eV_per_atom": -2.373, "energy_above_hull_meV_per_atom": 0, "cohesive_energy_eV_per_atom": 5.45, "band_gap_eV": 0.99, "gap_is_direct": false, "least_direct_gap_eV": 1.02, "density_g_per_cm3": 5.18, "volume_Å3_per_atom": 15.99, "magnetic_order": "ferromagnetic", "kind_of_order_is_decided_in_this_method": false, "net_moment_μB_per_formula_unit": 3.0, "formation_energy_with_spin_orbit_eV_per_atom": -2.37, "band_gap_with_spin_orbit_eV": 0.86, "dimensions_of_bonding": 3, "is_polar": false, "nearest_neighbours_Å": {"S–O": 1.47, "Np–O": 2.07}, "neighbours": {"Np": "6 O (2 at 2.07 and 4 at 2.35 Å, the nearest two 180° apart) [NpO₆ octahedron, uneven bonds, angles 86 to 94°]", "S": "4 O (2 at 1.47 and 2 at 1.48 Å)", "O1": "2 Np at 2.07 Å (149° apart)", "O2": "1 S at 1.48 Å and 1 Np at 2.35 Å", "O3": "1 S at 1.47 Å and 1 Np at 2.35 Å"}, "lowest_mixture_of_other_formulas": [{"formula": "NpO2(SO4)", "space_group": "P2_1/c", "share_of_atoms": 0.857, "formation_energy_eV_per_atom": -2.226, "structure_is_by_analogy": true}, {"formula": "NpO2", "space_group": "Fm-3m", "share_of_atoms": 0.107, "formation_energy_eV_per_atom": -3.689, "structure_is_from": "the Materials Project"}, {"formula": "S", "share_of_atoms": 0.036}], "energy_above_that_mixture_meV_per_atom": -71}, "structure": {"cell": {"a": 8.174, "b": 7.898, "c": 8.003, "beta": 119.94}, "sites": [["Np", "4a", 0, 0, 0], ["S", "4e", 0, 0.3875, 0.25], ["O", "4e", 0, 0.9305, 0.25], ["O", "8f", -0.0041, 0.2804, 0.096], ["O", "8f", 0.1688, 0.496, 0.333]], "relaxed_in": "r²SCAN", "before_relaxation": {"source": "a guess, made by putting other elements into another crystal's structure, and relaxing or resizing it with learned potentials", "space_group": "C2/c", "cell": {"a": 8.097, "b": 8.289, "c": 8.014, "beta": 119.17}, "sites": [["Np", "4a", 0, 0, 0], ["S", "4e", 0, 0.3686, 0.25], ["O", "4e", 0, 0.9407, 0.25], ["O", "8f", 0.0102, 0.267, 0.1042], ["O", "8f", 0.1682, 0.4714, 0.3419]]}}, "notes_on_the_results": {"notes": ["DFT reaches this structure both by itself and after a learned potential has taken the relaxation's first steps. No distortion of lower symmetry was looked for, except any that an order of spins or orbitals brings, so the crystal may be unstable against one.", "Through its 6 O, Np shares corners with 2 Np (Np–O–Np 149°) and 4 S. Through its 4 O, S shares corners with 4 Np.", "The formation energy is relative to α-Np, orthorhombic S₈ and O₂ molecules.", "Learned potentials relaxed some other structures of this formula and put them higher, and DFT didn't calculate them, so one may still be lower.", "The magnetic order is undecided, since the lowest states are too close to rank with confidence.", "The gap depends on the order: in r²SCAN and on the same k-points, another state, with opposed spins and no net moment, has a gap that is 0.05 eV wider.", "The band gap is indirect, from the zone-boundary point k = (0, 1, 0) to the zone-boundary point k = (0.5, 0.5, 0). Both edges of the gap belong to the majority spin. The least direct gap within one spin lies at the zone-boundary point k = (0.5, 0.5, 0). r²SCAN puts the filled 5f levels of neptunium too high and the empty ones too low, so the real gap may be much wider than r²SCAN's, as it was by 1.5 to 2 eV in our tests of three dioxides. Here k is in the reciprocal axes of the conventional cell."]}, "run_times": {"relaxation_and_ground_state": ["The learned potential PET-OMat, first guess at the structure, which DFT may not use (14 atoms): 15 s on 4 vCPUs (AMD EPYC).", "r²SCAN single point, 9 runs (14 atoms): from 44 s (48 k-points, spin-polarised, light settings) to 3.7 min (36 k-points, spin-polarised) on 4 vCPUs (Intel Xeon), summing to 14 min.", "r²SCAN single point, 10 runs (spin-polarised): from 33 s (28 atoms, 24 k-points, light settings) to 5.1 min (28 atoms, 96 k-points) on 16 vCPUs, summing to 14 min.", "r²SCAN relaxation, 3 runs (14 atoms, spin-polarised): from 41 s (45 k-points, 2 steps) to 4.2 min (36 k-points, 15 steps) on 16 vCPUs (Intel Xeon), summing to 7.2 min.", "r²SCAN single point with band energies, 3 runs (14 atoms, spin-polarised): from 33 s (63 k-points, bands at 15 k-points) to 76 s (192 k-points, bands at 50 k-points) on 16 vCPUs (Intel Xeon), summing to 3.1 min.", "r²SCAN+SOC single point with band energies, 2 runs (14 atoms, 63 k-points): 2.8 min (bands at 15 k-points) and 7.9 min (with a search for the band edges over many further k-points) on 16 vCPUs (Intel Xeon).", "Together these used 10 vCPU-hours."]}}